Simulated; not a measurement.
{"formula": "SrMnO3", "space_group": "P6_3/mmc", "property": "infrared spectrum", "method": {"name": "r²SCAN+U (U = 1.7 eV on Mn), from the harmonic vibrations at Γ and the Born charges, with those charges from Berry phases, and with the electronic permittivity in HSE06", "program": "dft", "known_error": "In our tests of r²SCAN on 200 measured infrared and Raman lines of 41 crystals, half of the frequencies were within 1.6% and nine in ten within 7%, soft ones worst, but no intensity was compared with a measurement; none of those tests was on a magnet."}, "notes": ["In our tests HSE06's electronic permittivity was 5% below the measured one in MnO, and 7 to 25% below PBEsol+U's in four oxides.", "By symmetry, the optical modes are 5A1g + 6E1g + 8E2g, seen in Raman spectra alone; 6A2u + 8E1u, seen in infrared spectra alone; and A1u + 2A2g + 6B1g + 2B1u + B2g + 6B2u + 7E2u, seen in neither.", "Only a few kinds of bond are examined in naming a mode's motion, so it may also stretch others.", "The lines are at their harmonic, transverse frequencies, and a negative one is imaginary. Stability away from Γ wasn't calculated. Intensities are areas, averaged over directions and for a mole of the formula as it's written. A relative one has the largest as 100, and is null where symmetry forbids the line. Brackets give the direction of the field that is absorbed. Only the main shares of the kinetic energy are given.", "The remaining notes are on the crystal's structure and ground state.", "In our tests on oxides, the gap in r²SCAN with a U missed measured ones by 0.5 eV on average, and was about as often too wide as too narrow.", "r²SCAN+U can choose the wrong magnetic order, or give one to a crystal that really has none."], "structure": {"cell": {"a": 5.427, "c": 13.398}, "sites": [["Sr", "2b", 0, 0, 0.25], ["Sr", "4f", "1/3", "2/3", 0.0886], ["Mn", "2a", 0, 0, 0], ["Mn", "4f", "1/3", "2/3", 0.6565], ["O", "6h", 0.5145, 0.029, 0.25], ["O", "12k", 0.1647, 0.3294, 0.5811]], "relaxed_in": "r²SCAN+U (U = 1.7 eV on Mn)", "starting_structure": "a calculated one from the Materials Project"}, "values": {"infrared_active_lines": 14, "strongest_line_cm-1": null, "as_calculated_for_the_unstable_structure": {"strongest_line_cm-1": 548, "its_intensity_km_per_mol": 1890, "total_intensity_km_per_mol": 7469, "highest_polar_longitudinal_frequency_cm-1": 810, "lines": [{"frequency_cm-1": -35, "symmetry": "E1g", "relative_intensity": null, "raman_active": true, "kinetic_energy": "O 88%"}, {"frequency_cm-1": -18, "symmetry": "A2g", "relative_intensity": null, "raman_active": false, "kinetic_energy": "O 100%"}, {"frequency_cm-1": 68, "symmetry": "E2g", "relative_intensity": null, "raman_active": true, "kinetic_energy": "O 68%, Sr 24%"}, {"frequency_cm-1": 73, "symmetry": "E2u", "relative_intensity": null, "raman_active": false, "kinetic_energy": "Sr 46%, O 29%, Mn 24%"}, {"frequency_cm-1": 110, "symmetry": "B2g", "relative_intensity": null, "raman_active": false, "kinetic_energy": "O 100%"}, {"frequency_cm-1": 110, "symmetry": "B2u", "relative_intensity": null, "raman_active": false, "kinetic_energy": "Sr 98%"}, {"frequency_cm-1": 110, "symmetry": "B1g", "relative_intensity": null, "raman_active": false, "kinetic_energy": "Sr 97%"}, {"frequency_cm-1": 111, "symmetry": "E2g", "relative_intensity": null, "raman_active": true, "kinetic_energy": "Sr 60%, O 36%"}, {"frequency_cm-1": 118, "symmetry": "A2u (∥ c)", "relative_intensity": 4, "raman_active": false, "kinetic_energy": "Sr 80%"}, {"frequency_cm-1": 119, "symmetry": "A1g", "relative_intensity": null, "raman_active": true, "kinetic_energy": "Sr 99%"}, {"frequency_cm-1": 138, "symmetry": "B1g", "relative_intensity": null, "raman_active": false, "kinetic_energy": "Sr 99%"}, {"frequency_cm-1": 139, "symmetry": "A2u (∥ c)", "relative_intensity": 7, "raman_active": false, "kinetic_energy": "Sr 72%, O 16%"}, {"frequency_cm-1": 140, "symmetry": "E1u (⊥ c)", "relative_intensity": 0, "raman_active": false, "kinetic_energy": "Sr 97%"}, {"frequency_cm-1": 140, "symmetry": "E1g", "relative_intensity": null, "raman_active": true, "kinetic_energy": "Sr 93%"}, {"frequency_cm-1": 149, "symmetry": "E2g", "relative_intensity": null, "raman_active": true, "kinetic_energy": "Sr 98%"}, {"frequency_cm-1": 158, "symmetry": "E2u", "relative_intensity": null, "raman_active": false, "kinetic_energy": "Sr 53%, O 35%"}, {"frequency_cm-1": 161, "symmetry": "E1u (⊥ c)", "relative_intensity": 24, "raman_active": false, "kinetic_energy": "Sr 53%, O 28%, Mn 18%"}, {"frequency_cm-1": 192, "symmetry": "B1u", "relative_intensity": null, "raman_active": false, "kinetic_energy": "O 100%"}, {"frequency_cm-1": 209, "symmetry": "E2g", "relative_intensity": null, "raman_active": true, "kinetic_energy": "O 45%, Mn 38%, Sr 17%"}, {"frequency_cm-1": 216, "symmetry": "B1g", "relative_intensity": null, "raman_active": false, "kinetic_energy": "Mn 66%, O 32%"}, {"frequency_cm-1": 224, "symmetry": "E1u (⊥ c)", "relative_intensity": 0, "raman_active": false, "kinetic_energy": "O 87%"}, {"frequency_cm-1": 234, "symmetry": "B2u", "relative_intensity": null, "raman_active": false, "kinetic_energy": "Mn 61%, O 38%"}, {"frequency_cm-1": 249, "symmetry": "A1u", "relative_intensity": null, "raman_active": false, "kinetic_energy": "O 100%"}, {"frequency_cm-1": 266, "symmetry": "A2g", "relative_intensity": null, "raman_active": false, "kinetic_energy": "O 100%"}, {"frequency_cm-1": 277, "symmetry": "E2u", "relative_intensity": null, "raman_active": false, "kinetic_energy": "O 56%, Mn 43%"}, {"frequency_cm-1": 289, "symmetry": "B1u", "relative_intensity": null, "raman_active": false, "kinetic_energy": "O 100%"}, {"frequency_cm-1": 306, "symmetry": "E2u", "relative_intensity": null, "raman_active": false, "kinetic_energy": "O 78%, Mn 22%"}, {"frequency_cm-1": 310, "symmetry": "E1u (⊥ c)", "relative_intensity": 0, "raman_active": false, "kinetic_energy": "O 82%, Mn 18%"}, {"frequency_cm-1": 313, "symmetry": "E1g", "relative_intensity": null, "raman_active": true, "kinetic_energy": "Mn 83%, O 16%"}, {"frequency_cm-1": 315, "symmetry": "A2u (∥ c)", "relative_intensity": 72, "raman_active": false, "kinetic_energy": "O 54%, Mn 46%"}, {"frequency_cm-1": 350, "symmetry": "A2u (∥ c)", "relative_intensity": 12, "raman_active": false, "kinetic_energy": "Mn 76%, O 22%"}, {"frequency_cm-1": 354, "symmetry": "E1u (⊥ c)", "relative_intensity": 78, "raman_active": false, "kinetic_energy": "Mn 63%, O 36%"}, {"frequency_cm-1": 383, "symmetry": "A1g", "relative_intensity": null, "raman_active": true, "kinetic_energy": "O 63%, Mn 37%"}, {"frequency_cm-1": 384, "symmetry": "E2u", "relative_intensity": null, "raman_active": false, "kinetic_energy": "Mn 89%"}, {"frequency_cm-1": 385, "symmetry": "E1g", "relative_intensity": null, "raman_active": true, "kinetic_energy": "O 94%"}, {"frequency_cm-1": 388, "symmetry": "E2g", "relative_intensity": null, "raman_active": true, "kinetic_energy": "O 97%"}, {"frequency_cm-1": 411, "symmetry": "B1g", "relative_intensity": null, "raman_active": false, "kinetic_energy": "O 95%"}, {"frequency_cm-1": 425, "symmetry": "B2u", "relative_intensity": null, "raman_active": false, "kinetic_energy": "O 70%, Mn 30%"}, {"frequency_cm-1": 443, "symmetry": "B2u", "relative_intensity": null, "raman_active": false, "kinetic_energy": "Mn 86%"}, {"frequency_cm-1": 444, "symmetry": "A1g", "relative_intensity": null, "raman_active": true, "kinetic_energy": "O 50%, Mn 49%"}, {"frequency_cm-1": 447, "symmetry": "E2g", "relative_intensity": null, "raman_active": true, "kinetic_energy": "O 76%, Mn 23%"}, {"frequency_cm-1": 453, "symmetry": "E1u (⊥ c)", "relative_intensity": 4, "raman_active": false, "kinetic_energy": "O 69%, Mn 31%"}, {"frequency_cm-1": 457, "symmetry": "E1g", "relative_intensity": null, "raman_active": true, "kinetic_energy": "O 98%", "motion": "stretches Mn–O"}, {"frequency_cm-1": 459, "symmetry": "E2u", "relative_intensity": null, "raman_active": false, "kinetic_energy": "O 92%", "motion": "stretches Mn–O"}, {"frequency_cm-1": 495, "symmetry": "A2u (∥ c)", "relative_intensity": 43, "raman_active": false, "kinetic_energy": "O 79%, Mn 21%", "motion": "stretches Mn–O"}, {"frequency_cm-1": 548, "symmetry": "E1u (⊥ c)", "relative_intensity": 100, "raman_active": false, "kinetic_energy": "O 75%, Mn 25%", "motion": "stretches Mn–O"}, {"frequency_cm-1": 560, "symmetry": "E2g", "relative_intensity": null, "raman_active": true, "kinetic_energy": "O 78%, Mn 21%", "motion": "stretches Mn–O"}, {"frequency_cm-1": 568, "symmetry": "E2u", "relative_intensity": null, "raman_active": false, "kinetic_energy": "O 98%", "motion": "stretches Mn–O"}, {"frequency_cm-1": 587, "symmetry": "E1u (⊥ c)", "relative_intensity": 32, "raman_active": false, "kinetic_energy": "O 96%", "motion": "stretches Mn–O"}, {"frequency_cm-1": 607, "symmetry": "E1g", "relative_intensity": null, "raman_active": true, "kinetic_energy": "O 98%", "motion": "stretches Mn–O"}, {"frequency_cm-1": 613, "symmetry": "E2g", "relative_intensity": null, "raman_active": true, "kinetic_energy": "O 97%", "motion": "stretches Mn–O"}, {"frequency_cm-1": 625, "symmetry": "B1g", "relative_intensity": null, "raman_active": false, "kinetic_energy": "O 77%, Mn 22%", "motion": "stretches Mn–O"}, {"frequency_cm-1": 663, "symmetry": "A1g", "relative_intensity": null, "raman_active": true, "kinetic_energy": "O 92%", "motion": "stretches Mn–O"}, {"frequency_cm-1": 664, "symmetry": "B2u", "relative_intensity": null, "raman_active": false, "kinetic_energy": "O 90%", "motion": "stretches Mn–O"}, {"frequency_cm-1": 701, "symmetry": "A2u (∥ c)", "relative_intensity": 19, "raman_active": false, "kinetic_energy": "O 94%", "motion": "stretches Mn–O"}, {"frequency_cm-1": 795, "symmetry": "B2u", "relative_intensity": null, "raman_active": false, "kinetic_energy": "O 87%", "motion": "stretches Mn–O"}, {"frequency_cm-1": 813, "symmetry": "B1g", "relative_intensity": null, "raman_active": false, "kinetic_energy": "O 96%", "motion": "stretches Mn–O"}, {"frequency_cm-1": 818, "symmetry": "A1g", "relative_intensity": null, "raman_active": true, "kinetic_energy": "O 95%", "motion": "stretches Mn–O"}]}}, "ground_state": {"method": "r²SCAN+U", "program": "dft", "energy_above_hull_meV_per_atom": 7, "magnetic_order": "antiferromagnetic"}, "notes_on_the_results": {"notes": ["No line or strength counts as a value, since the structure is unstable.", "The Born charges, as means over directions and each element's atoms, are 2.68 for Sr, 5.40 for Mn and −2.69 for O. A line's dipole needn't follow from the mean Born charges, since their principal values run from 4.16 to 6.48 for Mn and from −5.77 to −1.24 for O.", "An imaginary frequency means that in r²SCAN+U the crystal would distort along that vibration. Moving the atoms along the vibration at 35i cm⁻¹ would lower the space group to C2/c or C2/m, or further, depending on how its components are combined.", "The remaining notes are on the crystal's structure and ground state.", "The crystal lies 7 meV per atom above another structure of this formula, one from the Materials Project in space group C222_1."]}, "run_times": {"this_property": ["r²SCAN+U finite-difference Γ-point phonons with their ground state (30 atoms, 50 k-points, spin-polarised): 15 min on 16 vCPUs (AMD EPYC).", "r²SCAN+U single point with Berry-phase polarisation, 15 runs (30 atoms, 108 k-points, spin-polarised): 1.7 to 6.1 min each on 16 vCPUs (AMD EPYC), summing to 54 min.", "HSE06 single point (30 atoms, 32 k-points, spin-polarised): 75 s on 16 vCPUs (AMD EPYC).", "HSE06 DFPT permittivity and Born charges with their ground state (30 atoms, 32 k-points, spin-polarised): 16 min on 32 vCPUs (AMD EPYC).", "Together these used 27 vCPU-hours."]}}